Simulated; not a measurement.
{"series": "On MgCl₂(10-14), one Mg atom takes 2 of an anionic ligand in exchange for the surface's halide", "what_changes": "the ligand", "about": "These values are gathered from the members' own records, and the series may have further members that aren't given here. A pair of members is compared in the methods that have both. The methods disagree on it if two put it in opposite orders, each by more than any stated margin, and it's otherwise too close to tell if one is within that margin. Signs are counted likewise. A percentage is null where the mean size is within the margin. Agreement between methods doesn't show that they're right.", "quantities": [{"quantity": "the energy to take up the last ligand from its acid, in eV", "methods_and_checks": ["A model of a step in thermal atomic layer etching. Materials and reagents are varied systematically, so this pair needn't be a known or workable etch. Each value is the energy of its equation's right side less the left, so a large positive one is a very unfavourable step. What isn't in square brackets is a gas. Each gas is the one written molecule, though some would condense or form dimers, as those of Al and Ga do strongly. Plane-wave PAW DFT, with no zero-point terms. Learned potentials proposed the structures, r²SCAN+rVV10 converged them, and any other method is a single point on those. RPBE has no dispersion term, so can put a state that dispersion binds, as it does a large adsorbed molecule, far too high. This sort missed our check against the temperatures at which chlorosilanes and TiCl₄ begin to etch fluoride powders, which tests only an order. Over 17 cases, the energy of an atom's whole removal from one flat face in r²SCAN+rVV10 put 28 of 38 like pairs (74%) in the measured order, where the mark was 75% and chance gives 50%. Those cases rest on seven slabs, and no other ligand or sort of surface was tested. With two or more ligands on the atom, one search alone can miss a far lower form. "], "members": [{"member": "Br", "note": "[Mg with 1 Br] + HBr → [Mg with 2 Br] + HCl.", "r²SCAN+rVV10": -0.01, "HSE06-D3(BJ)": -0.07, "rev-vdW-DF2": 0.02, "RPBE": 0.06, "ωB97M-V": -0.02}, {"member": "CF₃COO", "note": "[Mg with 1 CF₃COO] + CF₃COOH → [Mg with 2 CF₃COO] + HCl.", "r²SCAN+rVV10": -0.18, "HSE06-D3(BJ)": -0.07, "rev-vdW-DF2": -0.11, "RPBE": 0.28, "ωB97M-V": -0.15}, {"member": "CH₃", "note": "[Mg with 1 CH₃] + CH₄ → [Mg with 2 CH₃] + HCl.", "r²SCAN+rVV10": 2.9, "HSE06-D3(BJ)": 2.86, "rev-vdW-DF2": 2.8, "RPBE": 2.81, "ωB97M-V": 2.87}, {"member": "CH₃COO", "note": "[Mg with 1 CH₃COO] + CH₃COOH → [Mg with 2 CH₃COO] + HCl.", "r²SCAN+rVV10": -0.18, "HSE06-D3(BJ)": -0.03, "rev-vdW-DF2": -0.13, "RPBE": 0.35, "ωB97M-V": -0.21}, {"member": "C₂H₅", "note": "[Mg with 1 C₂H₅] + C₂H₆ → [Mg with 2 C₂H₅] + HCl. With 2 C₂H₅, a form with a ligand on a neighbouring atom may lie lower.", "r²SCAN+rVV10": 2.98, "HSE06-D3(BJ)": 2.92, "rev-vdW-DF2": 2.84, "RPBE": 3.06, "ωB97M-V": 2.92}, {"member": "H", "note": "[Mg with 1 H] + H₂ → [Mg with 2 H] + HCl. With 2 H, a form with a ligand on a neighbouring atom may lie lower. With 2 H, 1 H lies under the surface, and no way there was calculated. So that state's energy isn't that of binding on top.", "r²SCAN+rVV10": 2.28, "HSE06-D3(BJ)": 2.2, "rev-vdW-DF2": 2.14, "RPBE": 1.75, "ωB97M-V": 2.25}, {"member": "HCOO", "note": "[Mg with 1 HCOO] + HCOOH → [Mg with 2 HCOO] + HCl.", "r²SCAN+rVV10": -0.2, "HSE06-D3(BJ)": -0.08, "rev-vdW-DF2": -0.15, "RPBE": 0.15, "ωB97M-V": -0.2}, {"member": "I", "note": "[Mg with 1 I] + HI → [Mg with 2 I] + HCl.", "r²SCAN+rVV10": 0.17, "HSE06-D3(BJ)": -0.02, "rev-vdW-DF2": 0.19, "RPBE": 0.3, "ωB97M-V": 0.11}, {"member": "Me₂amd", "note": "[Mg with 1 Me₂amd] + H(Me₂amd) → [Mg with 2 Me₂amd] + HCl. Me₂amd is N,N'-dimethylacetamidinate.", "r²SCAN+rVV10": 0.49, "HSE06-D3(BJ)": 0.53, "rev-vdW-DF2": 0.46, "RPBE": 1.21, "ωB97M-V": 0.42}, {"member": "NH₂", "note": "[Mg with 1 NH₂] + NH₃ → [Mg with 2 NH₂] + HCl.", "r²SCAN+rVV10": 1.09, "HSE06-D3(BJ)": 1.1, "rev-vdW-DF2": 0.99, "RPBE": 0.99, "ωB97M-V": 1.05}, {"member": "NMe₂", "note": "[Mg with 1 NMe₂] + HNMe₂ → [Mg with 2 NMe₂] + HCl. NMe₂ is dimethylamide.", "r²SCAN+rVV10": 1.33, "HSE06-D3(BJ)": 1.31, "rev-vdW-DF2": 1.21, "RPBE": 1.6, "ωB97M-V": 1.26}, {"member": "OCH₃", "note": "[Mg with 1 OCH₃] + CH₃OH → [Mg with 2 OCH₃] + HCl. With 2 OCH₃, 1 OCH₃ lies under the surface, and no way there was calculated. So that state's energy isn't that of binding on top.", "r²SCAN+rVV10": 0.26, "HSE06-D3(BJ)": 0.39, "rev-vdW-DF2": 0.23, "RPBE": 0.55, "ωB97M-V": 0.24}, {"member": "OH", "note": "[Mg with 1 OH] + H₂O → [Mg with 2 OH] + HCl. With 1 OH, 1 OH lies under the surface, and no way there was calculated. So that state's energy isn't that of binding on top. With 2 OH, 1 OH lies under the surface, and no way there was calculated. So that state's energy isn't that of binding on top.", "r²SCAN+rVV10": 0.16, "HSE06-D3(BJ)": 0.28, "rev-vdW-DF2": 0.13, "RPBE": 0.07, "ωB97M-V": 0.19}, {"member": "OiPr", "note": "[Mg with 1 OiPr] + iPrOH → [Mg with 2 OiPr] + HCl. OiPr is isopropoxide.", "r²SCAN+rVV10": 0.35, "HSE06-D3(BJ)": 0.38, "rev-vdW-DF2": 0.32, "RPBE": 0.81, "ωB97M-V": 0.3}, {"member": "SCH₃", "note": "[Mg with 1 SCH₃] + CH₃SH → [Mg with 2 SCH₃] + HCl.", "r²SCAN+rVV10": 0.69, "HSE06-D3(BJ)": 0.54, "rev-vdW-DF2": 0.65, "RPBE": 0.98, "ωB97M-V": 0.67}, {"member": "acac", "note": "[Mg with 1 acac] + Hacac → [Mg with 2 acac] + HCl. acac is acetylacetonate.", "r²SCAN+rVV10": -0.26, "HSE06-D3(BJ)": -0.18, "rev-vdW-DF2": -0.2, "RPBE": 0.62, "ωB97M-V": -0.35}, {"member": "acnac", "note": "[Mg with 1 acnac] + Hacnac → [Mg with 2 acnac] + HCl. acnac is 4-iminopent-2-en-2-olate.", "r²SCAN+rVV10": 0.18, "HSE06-D3(BJ)": 0.24, "rev-vdW-DF2": 0.21, "RPBE": 1.01, "ωB97M-V": 0.07}, {"member": "dmae", "note": "[Mg with 1 dmae] + Hdmae → [Mg with 2 dmae] + HCl. dmae is 2-dimethylaminoethoxide.", "r²SCAN+rVV10": -0.4, "HSE06-D3(BJ)": -0.32, "rev-vdW-DF2": -0.39, "RPBE": 0.38, "ωB97M-V": -0.48}, {"member": "hfac", "note": "[Mg with 1 hfac] + Hhfac → [Mg with 2 hfac] + HCl. hfac is hexafluoroacetylacetonate.", "r²SCAN+rVV10": -0.41, "HSE06-D3(BJ)": -0.18, "rev-vdW-DF2": -0.29, "RPBE": 0.47, "ωB97M-V": -0.39}, {"member": "tfac", "note": "[Mg with 1 tfac] + Htfac → [Mg with 2 tfac] + HCl. tfac is trifluoroacetylacetonate.", "r²SCAN+rVV10": -0.23, "HSE06-D3(BJ)": -0.04, "rev-vdW-DF2": -0.13, "RPBE": 0.73, "ωB97M-V": -0.3}], "agreement": {"margin": 0.03, "all methods but RPBE": {"on_each_member's_sign": {"agree": 17, "disagree": 0, "too_close_to_tell": 3}, "on_each_pair's_order": {"agree": 169, "disagree": 6, "too_close_to_tell": 15}}, "all methods": {"on_each_member's_sign": {"agree": 11, "disagree": 8, "too_close_to_tell": 1}, "on_each_pair's_order": {"agree": 138, "disagree": 40, "too_close_to_tell": 12}}, "HSE06-D3(BJ) against r²SCAN+rVV10": {"on_each_member's_sign": {"agree": 17, "disagree": 0, "too_close_to_tell": 3}, "on_each_pair's_order": {"agree": 170, "disagree": 1, "too_close_to_tell": 19}, "mean_difference": 0.0375, "mean_absolute_difference_as_percent_of_the_mean_size": 13.2, "mean_absolute_difference_in_changes_between_members_as_percent_of_their_mean_size": 11.8}, "rev-vdW-DF2 against r²SCAN+rVV10": {"on_each_member's_sign": {"agree": 19, "disagree": 0, "too_close_to_tell": 1}, "on_each_pair's_order": {"agree": 178, "disagree": 0, "too_close_to_tell": 12}, "mean_difference": -0.011, "mean_absolute_difference_as_percent_of_the_mean_size": 8.8, "mean_absolute_difference_in_changes_between_members_as_percent_of_their_mean_size": 8.3}, "ωB97M-V against r²SCAN+rVV10": {"on_each_member's_sign": {"agree": 19, "disagree": 0, "too_close_to_tell": 1}, "on_each_pair's_order": {"agree": 181, "disagree": 0, "too_close_to_tell": 9}, "mean_difference": -0.038, "mean_absolute_difference_as_percent_of_the_mean_size": 6.2, "mean_absolute_difference_in_changes_between_members_as_percent_of_their_mean_size": 4.2}, "RPBE against r²SCAN+rVV10": {"on_each_member's_sign": {"agree": 12, "disagree": 7, "too_close_to_tell": 1}, "on_each_pair's_order": {"agree": 140, "disagree": 35, "too_close_to_tell": 15}, "mean_difference": 0.359, "mean_absolute_difference_as_percent_of_the_mean_size": 59.6, "mean_absolute_difference_in_changes_between_members_as_percent_of_their_mean_size": 43.0}}}, {"quantity": "the energy for the atom to leave with its ligands, in eV", "methods_and_checks": ["A model of a step in thermal atomic layer etching. Materials and reagents are varied systematically, so this pair needn't be a known or workable etch. Each value is the energy of its equation's right side less the left, so a large positive one is a very unfavourable step. What isn't in square brackets is a gas. Each gas is the one written molecule, though some would condense or form dimers, as those of Al and Ga do strongly. Plane-wave PAW DFT, with no zero-point terms. Learned potentials proposed the structures, r²SCAN+rVV10 converged them, and any other method is a single point on those. RPBE has no dispersion term, so can put a state that dispersion binds, as it does a large adsorbed molecule, far too high. This sort missed our check against the temperatures at which chlorosilanes and TiCl₄ begin to etch fluoride powders, which tests only an order. Over 17 cases, the energy of an atom's whole removal from one flat face in r²SCAN+rVV10 put 28 of 38 like pairs (74%) in the measured order, where the mark was 75% and chance gives 50%. Those cases rest on seven slabs, and no other ligand or sort of surface was tested. With two or more ligands on the atom, one search alone can miss a far lower form. "], "members": [{"member": "Br", "note": "[Mg with 2 Br] → [vacancy] + MgBr₂.", "r²SCAN+rVV10": 3.22, "HSE06-D3(BJ)": 3.41, "rev-vdW-DF2": 2.89, "RPBE": 1.69, "ωB97M-V": 3.26}, {"member": "CF₃COO", "note": "[Mg with 2 CF₃COO] → [vacancy] + Mg(CF₃COO)₂.", "r²SCAN+rVV10": 3.27, "HSE06-D3(BJ)": 3.13, "rev-vdW-DF2": 2.78, "RPBE": 0.92, "ωB97M-V": 3.27}, {"member": "CH₃", "note": "[Mg with 2 CH₃] → [vacancy] + Mg(CH₃)₂.", "r²SCAN+rVV10": 2.34, "HSE06-D3(BJ)": 2.35, "rev-vdW-DF2": 1.95, "RPBE": 0.86, "ωB97M-V": 2.27}, {"member": "CH₃COO", "note": "[Mg with 2 CH₃COO] → [vacancy] + Mg(CH₃COO)₂.", "r²SCAN+rVV10": 3.3, "HSE06-D3(BJ)": 3.25, "rev-vdW-DF2": 2.9, "RPBE": 1.06, "ωB97M-V": 3.41}, {"member": "C₂H₅", "note": "[Mg with 2 C₂H₅] → [vacancy] + Mg(C₂H₅)₂. With 2 C₂H₅, a form with a ligand on a neighbouring atom may lie lower.", "r²SCAN+rVV10": 2.52, "HSE06-D3(BJ)": 2.56, "rev-vdW-DF2": 2.15, "RPBE": 0.75, "ωB97M-V": 2.5}, {"member": "H", "note": "[Mg with 2 H] → [vacancy] + MgH₂. With 2 H, a form with a ligand on a neighbouring atom may lie lower. With 2 H, 1 H lies under the surface, and no way there was calculated. So that state's energy isn't that of binding on top.", "r²SCAN+rVV10": 2.72, "HSE06-D3(BJ)": 2.75, "rev-vdW-DF2": 2.44, "RPBE": 2.0, "ωB97M-V": 2.62}, {"member": "HCOO", "note": "[Mg with 2 HCOO] → [vacancy] + Mg(HCOO)₂.", "r²SCAN+rVV10": 3.28, "HSE06-D3(BJ)": 3.25, "rev-vdW-DF2": 2.9, "RPBE": 1.43, "ωB97M-V": 3.34}, {"member": "I", "note": "[Mg with 2 I] → [vacancy] + MgI₂.", "r²SCAN+rVV10": 2.94, "HSE06-D3(BJ)": 3.3, "rev-vdW-DF2": 2.63, "RPBE": 1.3, "ωB97M-V": 3.06}, {"member": "Me₂amd", "note": "[Mg with 2 Me₂amd] → [vacancy] + Mg(Me₂amd)₂.", "r²SCAN+rVV10": 3.06, "HSE06-D3(BJ)": 3.14, "rev-vdW-DF2": 2.79, "RPBE": 0.67, "ωB97M-V": 3.29}, {"member": "NH₂", "note": "[Mg with 2 NH₂] → [vacancy] + Mg(NH₂)₂.", "r²SCAN+rVV10": 4.39, "HSE06-D3(BJ)": 4.45, "rev-vdW-DF2": 4.06, "RPBE": 3.05, "ωB97M-V": 4.37}, {"member": "NMe₂", "note": "[Mg with 2 NMe₂] → [vacancy] + Mg(NMe₂)₂.", "r²SCAN+rVV10": 4.24, "HSE06-D3(BJ)": 4.33, "rev-vdW-DF2": 3.91, "RPBE": 2.25, "ωB97M-V": 4.34}, {"member": "OCH₃", "note": "[Mg with 2 OCH₃] → [vacancy] + Mg(OCH₃)₂. With 2 OCH₃, 1 OCH₃ lies under the surface, and no way there was calculated. So that state's energy isn't that of binding on top.", "r²SCAN+rVV10": 4.67, "HSE06-D3(BJ)": 4.6, "rev-vdW-DF2": 4.29, "RPBE": 2.86, "ωB97M-V": 4.69}, {"member": "OH", "note": "[Mg with 2 OH] → [vacancy] + Mg(OH)₂. With 2 OH, 1 OH lies under the surface, and no way there was calculated. So that state's energy isn't that of binding on top.", "r²SCAN+rVV10": 4.99, "HSE06-D3(BJ)": 4.92, "rev-vdW-DF2": 4.58, "RPBE": 3.68, "ωB97M-V": 4.9}, {"member": "OiPr", "note": "[Mg with 2 OiPr] → [vacancy] + Mg(OiPr)₂.", "r²SCAN+rVV10": 4.44, "HSE06-D3(BJ)": 4.5, "rev-vdW-DF2": 4.03, "RPBE": 1.98, "ωB97M-V": 4.55}, {"member": "SCH₃", "note": "[Mg with 2 SCH₃] → [vacancy] + Mg(SCH₃)₂.", "r²SCAN+rVV10": 3.91, "HSE06-D3(BJ)": 4.15, "rev-vdW-DF2": 3.53, "RPBE": 1.89, "ωB97M-V": 3.91}, {"member": "acac", "note": "[Mg with 2 acac] → [vacancy] + Mg(acac)₂.", "r²SCAN+rVV10": 2.6, "HSE06-D3(BJ)": 2.63, "rev-vdW-DF2": 2.29, "RPBE": 0.13, "ωB97M-V": 2.76}, {"member": "acnac", "note": "[Mg with 2 acnac] → [vacancy] + Mg(acnac)₂.", "r²SCAN+rVV10": 2.57, "HSE06-D3(BJ)": 2.64, "rev-vdW-DF2": 2.28, "RPBE": 0.17, "ωB97M-V": 2.8}, {"member": "dmae", "note": "[Mg with 2 dmae] → [vacancy] + Mg(dmae)₂.", "r²SCAN+rVV10": 4.73, "HSE06-D3(BJ)": 4.76, "rev-vdW-DF2": 4.38, "RPBE": 2.32, "ωB97M-V": 4.94}, {"member": "hfac", "note": "[Mg with 2 hfac] → [vacancy] + Mg(hfac)₂.", "r²SCAN+rVV10": 2.31, "HSE06-D3(BJ)": 2.12, "rev-vdW-DF2": 1.91, "RPBE": -0.19, "ωB97M-V": 2.35}, {"member": "tfac", "note": "[Mg with 2 tfac] → [vacancy] + Mg(tfac)₂.", "r²SCAN+rVV10": 2.44, "HSE06-D3(BJ)": 2.35, "rev-vdW-DF2": 2.09, "RPBE": -0.11, "ωB97M-V": 2.56}], "agreement": {"margin": 0.03, "all methods but RPBE": {"on_each_member's_sign": {"agree": 20, "disagree": 0}, "on_each_pair's_order": {"agree": 169, "disagree": 12, "too_close_to_tell": 9}}, "all methods": {"on_each_member's_sign": {"agree": 18, "disagree": 2}, "on_each_pair's_order": {"agree": 150, "disagree": 33, "too_close_to_tell": 7}}, "HSE06-D3(BJ) against r²SCAN+rVV10": {"on_each_member's_sign": {"agree": 20, "disagree": 0}, "on_each_pair's_order": {"agree": 176, "disagree": 7, "too_close_to_tell": 7}, "mean_difference": 0.0325, "mean_absolute_difference_as_percent_of_the_mean_size": 2.8, "mean_absolute_difference_in_changes_between_members_as_percent_of_their_mean_size": 13.7}, "rev-vdW-DF2 against r²SCAN+rVV10": {"on_each_member's_sign": {"agree": 20, "disagree": 0}, "on_each_pair's_order": {"agree": 180, "disagree": 1, "too_close_to_tell": 9}, "mean_difference": -0.358, "mean_absolute_difference_as_percent_of_the_mean_size": 10.5, "mean_absolute_difference_in_changes_between_members_as_percent_of_their_mean_size": 5.9}, "ωB97M-V against r²SCAN+rVV10": {"on_each_member's_sign": {"agree": 20, "disagree": 0}, "on_each_pair's_order": {"agree": 177, "disagree": 4, "too_close_to_tell": 9}, "mean_difference": 0.0625, "mean_absolute_difference_as_percent_of_the_mean_size": 2.7, "mean_absolute_difference_in_changes_between_members_as_percent_of_their_mean_size": 11.4}, "RPBE against r²SCAN+rVV10": {"on_each_member's_sign": {"agree": 18, "disagree": 2}, "on_each_pair's_order": {"agree": 158, "disagree": 26, "too_close_to_tell": 6}, "mean_difference": -1.96, "mean_absolute_difference_as_percent_of_the_mean_size": 57.7, "mean_absolute_difference_in_changes_between_members_as_percent_of_their_mean_size": 56.0}}}, {"quantity": "the energy of the whole removal from this site, in eV", "methods_and_checks": ["A model of a step in thermal atomic layer etching. Materials and reagents are varied systematically, so this pair needn't be a known or workable etch. Each value is the energy of its equation's right side less the left, so a large positive one is a very unfavourable step. What isn't in square brackets is a gas. Each gas is the one written molecule, though some would condense or form dimers, as those of Al and Ga do strongly. Plane-wave PAW DFT, with no zero-point terms. Learned potentials proposed the structures, r²SCAN+rVV10 converged them, and any other method is a single point on those. RPBE has no dispersion term, so can put a state that dispersion binds, as it does a large adsorbed molecule, far too high. This sort missed our check against the temperatures at which chlorosilanes and TiCl₄ begin to etch fluoride powders, which tests only an order. Over 17 cases, the energy of an atom's whole removal from one flat face in r²SCAN+rVV10 put 28 of 38 like pairs (74%) in the measured order, where the mark was 75% and chance gives 50%. Those cases rest on seven slabs, and no other ligand or sort of surface was tested. With two or more ligands on the atom, one search alone can miss a far lower form. "], "members": [{"member": "Br", "note": "[surface] + 2 HBr → [vacancy] + MgBr₂ + 2 HCl.", "r²SCAN+rVV10": 3.2, "HSE06-D3(BJ)": 3.26, "rev-vdW-DF2": 2.91, "RPBE": 1.81, "ωB97M-V": 3.21}, {"member": "CF₃COO", "note": "[surface] + 2 CF₃COOH → [vacancy] + Mg(CF₃COO)₂ + 2 HCl.", "r²SCAN+rVV10": 2.86, "HSE06-D3(BJ)": 3.05, "rev-vdW-DF2": 2.56, "RPBE": 1.64, "ωB97M-V": 2.92}, {"member": "CH₃", "note": "[surface] + 2 CH₄ → [vacancy] + Mg(CH₃)₂ + 2 HCl.", "r²SCAN+rVV10": 8.07, "HSE06-D3(BJ)": 8.02, "rev-vdW-DF2": 7.46, "RPBE": 6.37, "ωB97M-V": 7.93}, {"member": "CH₃COO", "note": "[surface] + 2 CH₃COOH → [vacancy] + Mg(CH₃COO)₂ + 2 HCl.", "r²SCAN+rVV10": 2.87, "HSE06-D3(BJ)": 3.06, "rev-vdW-DF2": 2.58, "RPBE": 1.68, "ωB97M-V": 2.92}, {"member": "C₂H₅", "note": "[surface] + 2 C₂H₆ → [vacancy] + Mg(C₂H₅)₂ + 2 HCl.", "r²SCAN+rVV10": 8.43, "HSE06-D3(BJ)": 8.35, "rev-vdW-DF2": 7.77, "RPBE": 6.71, "ωB97M-V": 8.28}, {"member": "H", "note": "[surface] + 2 H₂ → [vacancy] + MgH₂ + 2 HCl.", "r²SCAN+rVV10": 7.29, "HSE06-D3(BJ)": 7.16, "rev-vdW-DF2": 6.71, "RPBE": 5.57, "ωB97M-V": 7.08}, {"member": "HCOO", "note": "[surface] + 2 HCOOH → [vacancy] + Mg(HCOO)₂ + 2 HCl.", "r²SCAN+rVV10": 2.91, "HSE06-D3(BJ)": 3.11, "rev-vdW-DF2": 2.62, "RPBE": 1.71, "ωB97M-V": 2.96}, {"member": "I", "note": "[surface] + 2 HI → [vacancy] + MgI₂ + 2 HCl.", "r²SCAN+rVV10": 3.24, "HSE06-D3(BJ)": 3.24, "rev-vdW-DF2": 2.98, "RPBE": 1.85, "ωB97M-V": 3.26}, {"member": "Me₂amd", "note": "[surface] + 2 H(Me₂amd) → [vacancy] + Mg(Me₂amd)₂ + 2 HCl.", "r²SCAN+rVV10": 3.96, "HSE06-D3(BJ)": 4.08, "rev-vdW-DF2": 3.62, "RPBE": 2.77, "ωB97M-V": 4.04}, {"member": "NH₂", "note": "[surface] + 2 NH₃ → [vacancy] + Mg(NH₂)₂ + 2 HCl.", "r²SCAN+rVV10": 6.48, "HSE06-D3(BJ)": 6.56, "rev-vdW-DF2": 5.96, "RPBE": 4.96, "ωB97M-V": 6.39}, {"member": "NMe₂", "note": "[surface] + 2 HNMe₂ → [vacancy] + Mg(NMe₂)₂ + 2 HCl.", "r²SCAN+rVV10": 6.72, "HSE06-D3(BJ)": 6.78, "rev-vdW-DF2": 6.15, "RPBE": 5.21, "ωB97M-V": 6.69}, {"member": "OCH₃", "note": "[surface] + 2 CH₃OH → [vacancy] + Mg(OCH₃)₂ + 2 HCl.", "r²SCAN+rVV10": 5.15, "HSE06-D3(BJ)": 5.31, "rev-vdW-DF2": 4.69, "RPBE": 3.77, "ωB97M-V": 5.15}, {"member": "OH", "note": "[surface] + 2 H₂O → [vacancy] + Mg(OH)₂ + 2 HCl.", "r²SCAN+rVV10": 5.15, "HSE06-D3(BJ)": 5.33, "rev-vdW-DF2": 4.7, "RPBE": 3.74, "ωB97M-V": 5.13}, {"member": "OiPr", "note": "[surface] + 2 iPrOH → [vacancy] + Mg(OiPr)₂ + 2 HCl.", "r²SCAN+rVV10": 5.13, "HSE06-D3(BJ)": 5.27, "rev-vdW-DF2": 4.67, "RPBE": 3.77, "ωB97M-V": 5.13}, {"member": "SCH₃", "note": "[surface] + 2 CH₃SH → [vacancy] + Mg(SCH₃)₂ + 2 HCl.", "r²SCAN+rVV10": 5.22, "HSE06-D3(BJ)": 5.21, "rev-vdW-DF2": 4.77, "RPBE": 3.68, "ωB97M-V": 5.22}, {"member": "acac", "note": "[surface] + 2 Hacac → [vacancy] + Mg(acac)₂ + 2 HCl.", "r²SCAN+rVV10": 2.21, "HSE06-D3(BJ)": 2.37, "rev-vdW-DF2": 2.0, "RPBE": 1.12, "ωB97M-V": 2.18}, {"member": "acnac", "note": "[surface] + 2 Hacnac → [vacancy] + Mg(acnac)₂ + 2 HCl.", "r²SCAN+rVV10": 2.84, "HSE06-D3(BJ)": 2.99, "rev-vdW-DF2": 2.6, "RPBE": 1.74, "ωB97M-V": 2.85}, {"member": "dmae", "note": "[surface] + 2 Hdmae → [vacancy] + Mg(dmae)₂ + 2 HCl.", "r²SCAN+rVV10": 3.63, "HSE06-D3(BJ)": 3.83, "rev-vdW-DF2": 3.32, "RPBE": 2.7, "ωB97M-V": 3.69}, {"member": "hfac", "note": "[surface] + 2 Hhfac → [vacancy] + Mg(hfac)₂ + 2 HCl.", "r²SCAN+rVV10": 1.91, "HSE06-D3(BJ)": 2.09, "rev-vdW-DF2": 1.7, "RPBE": 0.84, "ωB97M-V": 1.93}, {"member": "tfac", "note": "[surface] + 2 Htfac → [vacancy] + Mg(tfac)₂ + 2 HCl.", "r²SCAN+rVV10": 2.11, "HSE06-D3(BJ)": 2.27, "rev-vdW-DF2": 1.9, "RPBE": 1.03, "ωB97M-V": 2.06}], "agreement": {"margin": 0.03, "all methods but RPBE": {"on_each_member's_sign": {"agree": 20, "disagree": 0}, "on_each_pair's_order": {"agree": 179, "disagree": 4, "too_close_to_tell": 7}}, "all methods": {"on_each_member's_sign": {"agree": 20, "disagree": 0}, "on_each_pair's_order": {"agree": 178, "disagree": 5, "too_close_to_tell": 7}}, "HSE06-D3(BJ) against r²SCAN+rVV10": {"on_each_member's_sign": {"agree": 20, "disagree": 0}, "on_each_pair's_order": {"agree": 180, "disagree": 3, "too_close_to_tell": 7}, "mean_difference": 0.098, "mean_absolute_difference_as_percent_of_the_mean_size": 2.8, "mean_absolute_difference_in_changes_between_members_as_percent_of_their_mean_size": 4.8}, "rev-vdW-DF2 against r²SCAN+rVV10": {"on_each_member's_sign": {"agree": 20, "disagree": 0}, "on_each_pair's_order": {"agree": 183, "disagree": 0, "too_close_to_tell": 7}, "mean_difference": -0.386, "mean_absolute_difference_as_percent_of_the_mean_size": 8.6, "mean_absolute_difference_in_changes_between_members_as_percent_of_their_mean_size": 7.2}, "ωB97M-V against r²SCAN+rVV10": {"on_each_member's_sign": {"agree": 20, "disagree": 0}, "on_each_pair's_order": {"agree": 184, "disagree": 0, "too_close_to_tell": 6}, "mean_difference": -0.018, "mean_absolute_difference_as_percent_of_the_mean_size": 1.2, "mean_absolute_difference_in_changes_between_members_as_percent_of_their_mean_size": 3.6}, "RPBE against r²SCAN+rVV10": {"on_each_member's_sign": {"agree": 20, "disagree": 0}, "on_each_pair's_order": {"agree": 179, "disagree": 3, "too_close_to_tell": 8}, "mean_difference": -1.34, "mean_absolute_difference_as_percent_of_the_mean_size": 29.9, "mean_absolute_difference_in_changes_between_members_as_percent_of_their_mean_size": 11.6}}}, {"quantity": "the energy of the whole removal from the bulk crystal, in eV", "methods_and_checks": ["A model of a step in thermal atomic layer etching. Materials and reagents are varied systematically, so this pair needn't be a known or workable etch. Each value is the energy of its equation's right side less the left, so a large positive one is a very unfavourable step. What isn't in square brackets is a gas. Each gas is the one written molecule, though some would condense or form dimers, as those of Al and Ga do strongly. Plane-wave PAW DFT, with no zero-point terms. Learned potentials proposed the structures, r²SCAN+rVV10 converged them, and any other method is a single point on those. RPBE has no dispersion term, so can put a state that dispersion binds, as it does a large adsorbed molecule, far too high. This sort missed our check against the temperatures at which chlorosilanes and TiCl₄ begin to etch fluoride powders, which tests only an order. Over 17 cases, the energy of an atom's whole removal from one flat face in r²SCAN+rVV10 put 28 of 38 like pairs (74%) in the measured order, where the mark was 75% and chance gives 50%. Those cases rest on seven slabs, and no other ligand or sort of surface was tested. With two or more ligands on the atom, one search alone can miss a far lower form. "], "members": [{"member": "Br", "note": "[Mg's share of the crystal] + 2 HBr → MgBr₂ + 2 HCl.", "r²SCAN+rVV10": 2.52, "HSE06-D3(BJ)": 2.56, "rev-vdW-DF2": 2.26, "RPBE": 1.35, "ωB97M-V": 2.52}, {"member": "CF₃COO", "note": "[Mg's share of the crystal] + 2 CF₃COOH → Mg(CF₃COO)₂ + 2 HCl.", "r²SCAN+rVV10": 2.18, "HSE06-D3(BJ)": 2.36, "rev-vdW-DF2": 1.91, "RPBE": 1.19, "ωB97M-V": 2.23}, {"member": "CH₃", "note": "[Mg's share of the crystal] + 2 CH₄ → Mg(CH₃)₂ + 2 HCl.", "r²SCAN+rVV10": 7.4, "HSE06-D3(BJ)": 7.32, "rev-vdW-DF2": 6.81, "RPBE": 5.92, "ωB97M-V": 7.24}, {"member": "CH₃COO", "note": "[Mg's share of the crystal] + 2 CH₃COOH → Mg(CH₃COO)₂ + 2 HCl.", "r²SCAN+rVV10": 2.19, "HSE06-D3(BJ)": 2.36, "rev-vdW-DF2": 1.93, "RPBE": 1.23, "ωB97M-V": 2.23}, {"member": "C₂H₅", "note": "[Mg's share of the crystal] + 2 C₂H₆ → Mg(C₂H₅)₂ + 2 HCl.", "r²SCAN+rVV10": 7.75, "HSE06-D3(BJ)": 7.66, "rev-vdW-DF2": 7.12, "RPBE": 6.25, "ωB97M-V": 7.59}, {"member": "H", "note": "[Mg's share of the crystal] + 2 H₂ → MgH₂ + 2 HCl.", "r²SCAN+rVV10": 6.61, "HSE06-D3(BJ)": 6.47, "rev-vdW-DF2": 6.05, "RPBE": 5.11, "ωB97M-V": 6.39}, {"member": "HCOO", "note": "[Mg's share of the crystal] + 2 HCOOH → Mg(HCOO)₂ + 2 HCl.", "r²SCAN+rVV10": 2.23, "HSE06-D3(BJ)": 2.41, "rev-vdW-DF2": 1.97, "RPBE": 1.25, "ωB97M-V": 2.27}, {"member": "I", "note": "[Mg's share of the crystal] + 2 HI → MgI₂ + 2 HCl.", "r²SCAN+rVV10": 2.56, "HSE06-D3(BJ)": 2.55, "rev-vdW-DF2": 2.33, "RPBE": 1.39, "ωB97M-V": 2.57}, {"member": "Me₂amd", "note": "[Mg's share of the crystal] + 2 H(Me₂amd) → Mg(Me₂amd)₂ + 2 HCl.", "r²SCAN+rVV10": 3.28, "HSE06-D3(BJ)": 3.39, "rev-vdW-DF2": 2.97, "RPBE": 2.31, "ωB97M-V": 3.35}, {"member": "NH₂", "note": "[Mg's share of the crystal] + 2 NH₃ → Mg(NH₂)₂ + 2 HCl.", "r²SCAN+rVV10": 5.8, "HSE06-D3(BJ)": 5.87, "rev-vdW-DF2": 5.3, "RPBE": 4.5, "ωB97M-V": 5.7}, {"member": "NMe₂", "note": "[Mg's share of the crystal] + 2 HNMe₂ → Mg(NMe₂)₂ + 2 HCl.", "r²SCAN+rVV10": 6.04, "HSE06-D3(BJ)": 6.09, "rev-vdW-DF2": 5.5, "RPBE": 4.75, "ωB97M-V": 6.0}, {"member": "OCH₃", "note": "[Mg's share of the crystal] + 2 CH₃OH → Mg(OCH₃)₂ + 2 HCl.", "r²SCAN+rVV10": 4.47, "HSE06-D3(BJ)": 4.61, "rev-vdW-DF2": 4.04, "RPBE": 3.31, "ωB97M-V": 4.46}, {"member": "OH", "note": "[Mg's share of the crystal] + 2 H₂O → Mg(OH)₂ + 2 HCl.", "r²SCAN+rVV10": 4.48, "HSE06-D3(BJ)": 4.64, "rev-vdW-DF2": 4.05, "RPBE": 3.28, "ωB97M-V": 4.44}, {"member": "OiPr", "note": "[Mg's share of the crystal] + 2 iPrOH → Mg(OiPr)₂ + 2 HCl.", "r²SCAN+rVV10": 4.45, "HSE06-D3(BJ)": 4.57, "rev-vdW-DF2": 4.02, "RPBE": 3.31, "ωB97M-V": 4.44}, {"member": "SCH₃", "note": "[Mg's share of the crystal] + 2 CH₃SH → Mg(SCH₃)₂ + 2 HCl.", "r²SCAN+rVV10": 4.54, "HSE06-D3(BJ)": 4.51, "rev-vdW-DF2": 4.12, "RPBE": 3.23, "ωB97M-V": 4.53}, {"member": "acac", "note": "[Mg's share of the crystal] + 2 Hacac → Mg(acac)₂ + 2 HCl.", "r²SCAN+rVV10": 1.54, "HSE06-D3(BJ)": 1.68, "rev-vdW-DF2": 1.35, "RPBE": 0.66, "ωB97M-V": 1.48}, {"member": "acnac", "note": "[Mg's share of the crystal] + 2 Hacnac → Mg(acnac)₂ + 2 HCl.", "r²SCAN+rVV10": 2.16, "HSE06-D3(BJ)": 2.3, "rev-vdW-DF2": 1.94, "RPBE": 1.28, "ωB97M-V": 2.16}, {"member": "dmae", "note": "[Mg's share of the crystal] + 2 Hdmae → Mg(dmae)₂ + 2 HCl.", "r²SCAN+rVV10": 2.96, "HSE06-D3(BJ)": 3.13, "rev-vdW-DF2": 2.67, "RPBE": 2.24, "ωB97M-V": 3.0}, {"member": "hfac", "note": "[Mg's share of the crystal] + 2 Hhfac → Mg(hfac)₂ + 2 HCl.", "r²SCAN+rVV10": 1.23, "HSE06-D3(BJ)": 1.4, "rev-vdW-DF2": 1.05, "RPBE": 0.38, "ωB97M-V": 1.24}, {"member": "tfac", "note": "[Mg's share of the crystal] + 2 Htfac → Mg(tfac)₂ + 2 HCl.", "r²SCAN+rVV10": 1.43, "HSE06-D3(BJ)": 1.57, "rev-vdW-DF2": 1.25, "RPBE": 0.58, "ωB97M-V": 1.37}], "agreement": {"margin": 0.03, "all methods but RPBE": {"on_each_member's_sign": {"agree": 20, "disagree": 0}, "on_each_pair's_order": {"agree": 179, "disagree": 3, "too_close_to_tell": 8}}, "all methods": {"on_each_member's_sign": {"agree": 20, "disagree": 0}, "on_each_pair's_order": {"agree": 178, "disagree": 5, "too_close_to_tell": 7}}, "HSE06-D3(BJ) against r²SCAN+rVV10": {"on_each_member's_sign": {"agree": 20, "disagree": 0}, "on_each_pair's_order": {"agree": 180, "disagree": 3, "too_close_to_tell": 7}, "mean_difference": 0.0815, "mean_absolute_difference_as_percent_of_the_mean_size": 3.1, "mean_absolute_difference_in_changes_between_members_as_percent_of_their_mean_size": 4.8}, "rev-vdW-DF2 against r²SCAN+rVV10": {"on_each_member's_sign": {"agree": 20, "disagree": 0}, "on_each_pair's_order": {"agree": 183, "disagree": 0, "too_close_to_tell": 7}, "mean_difference": -0.359, "mean_absolute_difference_as_percent_of_the_mean_size": 9.5, "mean_absolute_difference_in_changes_between_members_as_percent_of_their_mean_size": 7.3}, "ωB97M-V against r²SCAN+rVV10": {"on_each_member's_sign": {"agree": 20, "disagree": 0}, "on_each_pair's_order": {"agree": 184, "disagree": 0, "too_close_to_tell": 6}, "mean_difference": -0.0305, "mean_absolute_difference_as_percent_of_the_mean_size": 1.5, "mean_absolute_difference_in_changes_between_members_as_percent_of_their_mean_size": 3.6}, "RPBE against r²SCAN+rVV10": {"on_each_member's_sign": {"agree": 20, "disagree": 0}, "on_each_pair's_order": {"agree": 179, "disagree": 3, "too_close_to_tell": 8}, "mean_difference": -1.11, "mean_absolute_difference_as_percent_of_the_mean_size": 29.4, "mean_absolute_difference_in_changes_between_members_as_percent_of_their_mean_size": 11.6}}}]}